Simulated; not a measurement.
{"formula": "CrReO4", "space_group": "C2/m", "property": "a calculation that gave no result", "of": {"calculation": "the spins' linear response", "settings": {"transition": "Néel", "functional": "r2SCAN"}}, "method": {"name": "the spins' linear response, for the crystal as relaxed in r²SCAN+U (U = 1 eV on Cr)", "program": "dft"}, "notes": ["The remaining notes are on the crystal's structure and ground state.", "A non-collinear magnetic order, of which none was calculated, may be lower.", "The magnetic orders were compared without spin–orbit coupling, which is strong on Re, and can change which is lowest.", "r²SCAN+U can choose the wrong magnetic order, or give one to a crystal that really has none."], "caution": "The crystal's structure or ground state is in some doubt; see the notes after the results.", "structure": {"cell": {"a": 9.274, "b": 5.685, "c": 4.685, "beta": 92.22}, "sites": [["Cr", "4i", 0.2378, 0, 0.5077], ["Re", "4g", 0, 0.2772, 0], ["O", "4i", 0.094, 0, 0.8123], ["O", "4i", 0.3828, 0, 0.2138], ["O", "8j", 0.145, 0.2609, 0.2987]], "relaxed_in": "r²SCAN+U (U = 1 eV on Cr)", "starting_structure": "a measured one from the Crystallography Open Database"}, "ground_state": {"method": "r²SCAN+U", "program": "dft", "energy_above_hull_meV_per_atom": 0, "magnetic_order": "antiferromagnetic"}, "notes_on_the_results": {"notes": ["The calculation in r²SCAN gave no ordering temperature. The response leaves out the U with which the crystal was relaxed. The response couldn't be completed, as happens where a moment dies on the finer mesh or the state is unstable, so there are no values.", "The remaining notes are on the crystal's structure and ground state.", "An atom of Cr has a shortest bond of 1.94 Å, against 1.78 in the starting structure. So it may have ended in a higher spin state than the real crystal's, and then the structure, moments and gap aren't the real one's.", "In its magnetic order, a distortion strains the crystal by up to 0.3% and shifts atoms by up to 0.01 Å, which is averaged out in the structure that is given.", "The crystal comes out as a metal with its U, which suits insulators: a U favours moments, and an order of charges or orbitals that would open a gap can be missed."]}, "run_times": {"this_calculation": ["r²SCAN single point (24 atoms, 75 k-points, spin-polarised, light settings): 27 s on 16 vCPUs (AMD EPYC).", "r²SCAN single point with exchange couplings, with its SCF unconverged, 2 runs (24 atoms, 405 k-points, spin-polarised): 6.8 to 12 min each on 32 vCPUs (AMD EPYC).", "r²SCAN single point with exchange couplings, stopped by an error (24 atoms, 405 k-points, spin-polarised): 50 min on 32 vCPUs (Intel Xeon).", "Together these used 37 vCPU-hours."]}}